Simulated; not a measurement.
{"formula": "Ga2TeSe2", "space_group": "I4_1md", "property": "doping limits", "method": {"name": "r²SCAN+rVV10 supercells of the charged native defects, at one k-point, corrected for their size, and set against HSE06's band edges", "program": "VASP 6.6.1, with our DFT code for the band edges and the permittivity, and pydefect 0.10.1 for the correction", "known_error": "Where two crystals' limits differed by 0.75 eV or more, the one with the lower value had reached the higher measured carrier density in 26 of 26 p-type pairs, mostly against three oxides, and 36 of 47 n-type ones, and in wide gaps the limits can be too hopeful by 0.7 eV or more."}, "notes": ["The limits are from vacancies of Ga, Te and Se; interstitial Ga, Te and Se; the antisites Se on Ga, Te on Ga, Ga on Se and Ga on Te. Net charges are in brackets, with any spin. With its electrons paired, each is taken at its usual charges, or, if it has none, at growing charges of both signs, up to one that is too great for it, and beyond 4 only as far as its ions' full charges lead. Unpaired electrons are tried where one of those states has a level for them. A listed state needn't be the defect's stable one anywhere in the gap, and at a high charge may include carriers that the host traps beside it. The supercell has 50 atoms, and its images lie 10.7 Å apart. There, at one mean-value k-point, away from Γ, VASP relaxed 52 defect structures with PBEsol, and then, with r²SCAN+rVV10, each defect's best at each charge that it held. A relaxation stops, often at its first step in the second functional, once it is predicted to gain under 4 meV more in the first or 8 meV in the second, and that gain is counted. One that runs out of steps may have up to 50 meV left. The size correction (after Kumagai and Oba) uses a static permittivity of 7.8 to 9.5 by axis.", "A limit is the Fermi level at which the first of these native defects costs nothing, and says nothing of whether a dopant dissolves or is shallow.", "The remaining notes are on the crystal's structure and ground state.", "The gap in r²SCAN+rVV10 is typically 20 to 30% too narrow, by our tests.", "With spin–orbit coupling a gap in r²SCAN+rVV10 is usually too narrow, so it needn't be nearer the real one than the gap without."], "caution": "Some of these results are doubtful; see the notes after them.", "values": {"host_band_gap_eV": 2.52, "p_type_limit_above_valence_band_eV": null, "n_type_limit_below_conduction_band_eV": 0.23, "growth_for_these_limits": "the best for each doping"}, "structure": {"cell": {"a": 7.279, "c": 10.672}, "sites": [["Ga", "8b", 0, 0.2252, 0], ["Te", "4a", 0, 0, 0.5994], ["Se", "8b", 0, 0.2497, 0.2256]], "relaxed_in": "r²SCAN+rVV10", "starting_structure": "a calculated one from the Materials Project"}, "ground_state": {"method": "r²SCAN+rVV10", "program": "our DFT code", "energy_above_hull_meV_per_atom": 0, "magnetic_order": "none"}, "notes_on_the_results": {"notes": ["Aligned by the mean electrostatic potential, HSE06's valence-band top lies 0.24 eV below r²SCAN+rVV10's, and its conduction-band bottom 0.27 eV above r²SCAN+rVV10's, whose gap is 2.01 eV with the supercell's settings. These values leave out spin–orbit coupling, which narrows the ground state's gap by 0.17 eV. The chemical potentials are bounded by the crystal's competing phases, calculated in our DFT code with r²SCAN+rVV10 at 0 K. Any lower form of its own formula is ignored.", "p-type limit: not settled, since the whole cell rearranged around Te on Ga (3+), which might pin first. The structures that did settle put it at −0.12 eV or more, counted from the valence-band top into the gap. Only with the Fermi level at that value would interstitial Ga (3+) cost nothing. This is with chemical potentials, counted from the elements at 0 K, of −1.03 eV for Ga, 0.00 eV for Te and −0.47 eV for Se, in equilibrium with elemental Te and solid Ga₂Se₃ from the Materials Project.", "In that growth, with the Fermi level at the valence-band top, the formation energies, in the order in which the donors would pin it, are 0.37 eV for interstitial Ga (3+), 0.57 eV for interstitial Ga (2+, spin 1/2), 1.36 eV for the Se vacancy (2+), 2.07 eV for Ga on Se (3+), 3.03 eV for Ga on Se (4+, spin 1/2), 3.83 eV for Ga on Se (5+), 0.99 eV for interstitial Ga (+), 2.12 eV for the Te vacancy (2+), 2.15 eV for Ga on Se (2+, spin 1/2), 1.14 eV for Te on Ga (+), 2.00 eV for Se on Ga (+), 2.18 eV for Ga on Se (+), 2.41 eV for the Te vacancy (+, spin 1/2), 2.49 eV for Ga on Te (+) and 2.57 eV for the Se vacancy (+, spin 1/2). Where a defect costs more at a greater charge, by these energies it never takes that charge with the Fermi level in the gap. For Se on Ga (3+) there is only a rough estimate from PBEsol, by which it would pin the Fermi level later. Interstitial Ga (3+) has 2 Se at 2.49 Å and 2 Te at 2.70 to 2.74 Å.", "n-type limit: 0.23 eV, counted from the conduction-band bottom into the gap. With the Fermi level there, the Ga vacancy (3−) costs nothing. This is in the growth that favours n-type doping most, with chemical potentials, counted from the elements at 0 K, of −0.54 eV for Ga, −0.29 eV for Te and −0.81 eV for Se, in equilibrium with solid GaSe from the Materials Project and solid GaTe from the Materials Project.", "In that growth, with the Fermi level at the conduction-band bottom, the formation energies, in the order in which the acceptors would pin it, are −0.69 eV for the Ga vacancy (3−), −0.11 eV for the Ga vacancy (2−, spin 1/2), −0.06 eV for the Se vacancy (2−), 0.25 eV for the Te vacancy (2−), 0.56 eV for interstitial Se (2−), 1.32 eV for Ga on Se (3−), 0.95 eV for interstitial Te (2−), 1.20 eV for Ga on Se (2−, spin 1/2), 0.74 eV for the Se vacancy (−, spin 1/2), 1.00 eV for the Te vacancy (−, spin 1/2), 1.06 eV for interstitial Se (−, spin 1/2), 1.22 eV for interstitial Te (−, spin 1/2), 1.24 eV for Ga on Te (−) and 1.39 eV for Ga on Se (−). Where a defect costs more at a greater charge, by these energies it never takes that charge with the Fermi level in the gap. For Ga on Te (3−) there is only a rough estimate from PBEsol, by which it would pin the Fermi level later. Around the Ga vacancy (3−), its 3 nearest Se (at first 2.41 to 2.46 Å away) move by up to 0.1 Å outwards and 0.1 Å inwards, and its nearest Te (at first 2.57 Å away) moves about 0.1 Å outwards.", "HSE06 often falls short in a gap this wide. DD-RSH-CAM, a hybrid whose exact exchange follows the crystal's screening in r²SCAN, puts the band edges 3.0 eV apart, by our DFT code and without spin–orbit coupling. With its edges in place of HSE06's, the same defects would give an n-type limit of 0.50 eV. In our tests on four oxides and nitrides, published n-type limits lay within about 0.2 eV of DD-RSH-CAM's, and three p-type ones between the two hybrids'.", "Te on Ga (2+), Ga on Te (3+) and Ga on Te (2+) are left out, since each doesn't hold that charge here, and takes electrons from the valence band or from distant atoms. Whether a defect holds a charge was tested only in PBEsol or r²SCAN, so a state that is left out might be held with the Fermi level between r²SCAN's band edge and HSE06's."]}, "run_times": {"this_property": ["Our DFT code, r²SCAN single point, 2 runs (10 atoms): 11 s (75 k-points) and 16 s (5×5×5 k-mesh) on 4 vCPUs (Intel Xeon 6975P-C).", "Our DFT code, r²SCAN single point with band energies, 3 runs (10 atoms, 75 k-points): from 13 s (bands at 4 k-points) to 23 s (bands at 43 k-points) on 4 vCPUs, summing to 56 s.", "Our DFT code, HSE06 single point with band energies (10 atoms, 75 k-points, bands at 1 k-point): 83 s on 16 vCPUs (AMD EPYC).", "Our DFT code, r²SCAN DFPT Γ-point phonons, permittivity and Born charges with their ground state (10 atoms, 75 k-points, further k-points of its own for the field's response): 49 s on 16 vCPUs (AMD EPYC).", "pydefect, finite-size charge corrections, 81 runs: 2 to 4 s each on 4 vCPUs (Intel Xeon), summing to 3.0 min.", "Our DFT code, r²SCAN DFPT permittivity and Born charges with their ground state (10 atoms, 75 k-points, further k-points of its own for the field's response): 41 s on 4 vCPUs (AMD EPYC 9R45).", "Our DFT code, RPA@r²SCAN dielectric matrix at one q-point with its ground state (10 atoms, 4 k-points, 1,179 empty bands, 150 eV screening cutoff): 41 s on 16 vCPUs (Intel Xeon).", "Our DFT code, DD-RSH-CAM single point (10 atoms, 75 k-points): 78 s on 16 vCPUs (AMD EPYC).", "Our DFT code, DD-RSH-CAM's screened stand-in single point with band energies (10 atoms, 75 k-points, bands at 1 k-point): 85 s on 16 vCPUs (AMD EPYC).", "Its runs, timed or not, include those on the perfect crystal, and any on an element, but not those behind its hull of competing phases."]}}